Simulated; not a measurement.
{"title": "Diffusion of Ga through PtAl₂, by Al vacancies", "series": ["Ga in intermetallic compounds, on a host atom's site", "Guests in PtAl₂, on the Al site"], "method": "Plane-wave PAW DFT in our DFT code, in a neutral periodic cell of the ideal crystal, of fixed size, at 0 K, with no zero-point energy or spin–orbit coupling. The learned potential PET-OMat-S 1.0 proposed starting structures, and gives none of the values. r²SCAN relaxed them with quicker settings: a 2×2×2 k-mesh, a smearing of 0.2 eV, coarser grids, larger cores for a host's late metals, and plane waves that fade out around 390 eV. r²SCAN's energies are single points at those structures, on a 6×6×6 mesh (interpolated from a coarser one) with that cutoff at 570 eV and a search for lower electronic and magnetic states, and are extrapolated from a smearing of 0.1 eV to none. PBEsol, RPBE and optB86b-vdW gave single points on the coarse mesh, with spin only where r²SCAN has moments and with those structures stretched to each one's own lattice, and take r²SCAN's correction for the mesh.", "search": "The potential found 4 forms and tried 24 paths between them. r²SCAN then made 5 relaxations, screened the saddles that could matter by single points, and made 3 climbing-image elastic bands, from bent starts. No saddle's vibrations were calculated. The search allows one vacancy, within 5.4 Å of the guest, and at most one host atom on a wrong site, so it leaves out clusters of vacancies. This is diffusion through the perfect lattice, while in a real film grain boundaries are often much faster.", "definitions": "The migration barrier is the highest saddle of the lowest path found on which the guest can travel without end, over the defect's lowest form. The pair has to travel as a whole, so the vacancy must also get round the guest, or leave it and come back. A binding energy is positive where the two attract. The activation energies are the highest saddle over the lone guest on its site, with and without the cost of making the vacancy, and hold at low temperature while few guests are paired. But where a vacancy costs less than the binding energy, most guests on these sites are paired in equilibrium, so the one with equilibrium vacancies counts from the pair, and equals the migration barrier. Clusters aren't allowed for. A guest that prefers another sort of site has to pay that difference too. A removed host atom goes to a reservoir at either of two limits. Each is where the host meets that pure element (face-centred cubic Pt; face-centred cubic Al) or, if that comes first, where the other element's vacancies cost nothing. Each method has its own limits, which are named as in r²SCAN. These are outer bounds, which ignore antisites, the host's other compounds and any that the guest would form. A relaxation volume is by how much the defect would swell a free crystal, and directions are on the conventional cell's three axes.", "known_errors": "Against measurements, the main method's activation energies with equilibrium vacancies, taken at a pure element's chemical potential or midway between the two and not at these records' narrower limits, were 51% off on average (2.25 eV, and at worst 101% too high, for Mo in MoSi₂) for 10 cases in TiC, ZrC, NbC, NiAl, MoSi₂, TiSi₂, CoSi₂ and TiN, and 9 were too high. That misses our mark for the values. The other functionals erred alike. The cell's size and the search's limits explain a part. The rest, which wasn't tested, is probably that real samples are off stoichiometry, and diffuse by clusters of defects or along boundaries. So diffusion in a real film may be many decades faster. The barrier wasn't checked apart from the other terms. In tests, a final mesh 1.6 times as dense moved 9 barriers by 0.01 eV on average (0.4% of their size, and 0.03 eV at most), and 21 vacancies' formation energies by 0.03 eV on average (1.4% of their size, and 0.13 eV at most). Cells of twice the size moved 14 barriers by 0.09 eV on average (3.0% of their size, and 0.39 eV at most), and 12 vacancies' formation energies by 0.07 eV on average (2.3% of their size, and 0.29 eV at most). VASP in our DFT code's place moved 7 barriers by 0.01 eV on average (0.3% of their size, and 0.02 eV at most), and 4 vacancies' formation energies by 0.01 eV on average (0.3% of their size, and 0.02 eV at most). The search can miss a lower path or form. Of 53 routes that a test searched again, twice as hard and with other potentials, 4 ended with a saddle or a resting form over 0.1 eV lower, and 2 with one that much higher, by up to 23% of the barrier. Binding energies are less sure in proportion. The denser mesh moved 7 of them by 0.03 eV on average (9% of their size, and 0.06 eV at most), and the larger cells moved 10 by 0.04 eV (10%, and 0.14 eV at most).", "host": {"name": "PtAl₂", "structure": "fluorite", "space_group": "Fm-3m (225)", "r²SCAN lattice constants, Å": [5.906, 5.906, 5.906], "r²SCAN bulk modulus, GPa": 141, "supercell": "96 sites, at least 11.81 Å from their images", "formation energy, eV per atom": {"r²SCAN": -0.97, "PBEsol": -0.87, "RPBE": -0.88, "optB86b-vdW": -0.88}, "r²SCAN mean Bader charges, e": {"Pt": -4.03, "Al": 2.02}, "r²SCAN chemical potentials, in eV from the pure elements'": {"Pt-rich": {"Pt": 0.0, "Al": -1.45}, "Al-rich": {"Pt": -2.9, "Al": 0.0}}}, "values": {"migration barrier, eV": {"r²SCAN": 1.05, "PBEsol": 0.96, "RPBE": 0.91, "optB86b-vdW": 0.94}, "vacancy's formation energy, eV": {"against pure Al": {"r²SCAN": 2.47, "PBEsol": 2.51, "RPBE": 2.12, "optB86b-vdW": 2.34}, "Pt-rich": {"r²SCAN": 1.02, "PBEsol": 1.21, "RPBE": 0.8, "optB86b-vdW": 1.01}, "Al-rich": {"r²SCAN": 2.47, "PBEsol": 2.51, "RPBE": 2.12, "optB86b-vdW": 2.34}}, "activation energy with equilibrium vacancies, eV": {"Pt-rich": {"r²SCAN": 1.99, "PBEsol": 2.1, "RPBE": 1.64, "optB86b-vdW": 1.88}, "Al-rich": {"r²SCAN": 3.44, "PBEsol": 3.4, "RPBE": 2.96, "optB86b-vdW": 3.21}}, "binding energy of the lowest pair, eV": {"r²SCAN": 0.08, "PBEsol": 0.07, "RPBE": 0.08, "optB86b-vdW": 0.07}, "activation energy at a fixed concentration of vacancies, eV": {"r²SCAN": 0.97, "PBEsol": 0.9, "RPBE": 0.83, "optB86b-vdW": 0.87}, "r²SCAN binding energy of a pair 5.11 Å apart, eV": 0.01, "the path's highest hop that moves the guest": {"in which": "the guest moves 2.92 Å", "its top over the lowest pair, eV": {"r²SCAN": 0.94, "PBEsol": 0.88, "RPBE": 0.76, "optB86b-vdW": 0.79}}, "directions": "That barrier is for travel in all three dimensions.", "agreement": "r²SCAN, PBEsol, RPBE and optB86b-vdW put the migration barrier from 0.91 to 1.05 eV, a spread of 13% of r²SCAN's value."}, "rates": {"about": "Each is log₁₀ of a rate in s⁻¹, as ν exp(−E/kT) with that functional's energy. ν is 4.7 THz, the frequency in a sine-shaped well of the limiting hop's r²SCAN height, length and mass. That leaves out the entropy and the number of equivalent hops, which can add two or more decades, and an error of 0.1 eV is 0.75 decades at 400 °C.", "one pair's passages over the highest saddle": {"100 °C": {"r²SCAN": -1.5, "PBEsol": -0.4, "RPBE": 0.4, "optB86b-vdW": -0.0}, "400 °C": {"r²SCAN": 4.8, "PBEsol": 5.4, "RPBE": 5.9, "optB86b-vdW": 5.6}, "800 °C": {"r²SCAN": 7.7, "PBEsol": 8.1, "RPBE": 8.4, "optB86b-vdW": 8.3}}}, "the lowest form, in r²SCAN": {"form": "The guest is on a site of Al, 0.02 Å from its centre. Empty site: Al (2.9 Å from the guest).", "guest's nearest atoms' distances, Å": {"Pt": [2.56, 2.56, 2.59, 2.59], "Al": [2.94, 2.94, 2.94, 2.94, 2.97]}, "guest's Bader charge, e": 0.53, "guest's Bader volume, Å³": 15.4, "guest's moment, μB": 0.0, "relaxation volume, Å³": -5.2, "atoms around the guest (x y z from it, Å)": "Pt 1.48 -1.47 -1.48; Pt -1.48 -1.47 1.48; Pt -1.49 1.51 -1.49; Pt 1.49 1.51 1.49; Al -0.02 0.00 -2.94; Al 2.94 0.00 0.02; Al -2.94 0.00 -0.02; Al 0.02 0.00 2.94; Al 0.00 2.97 0.00"}, "the highest saddle, in r²SCAN": {"on a hop in which": "an atom of Al moves 2.94 Å", "that atom's nearest atoms' distances, Å": {"Pt": [2.42, 2.42, 3.0, 3.04], "Al": [2.9, 2.91, 2.92, 2.92]}, "guest's nearest atoms' distances, Å": {"Pt": [2.55, 2.56, 2.59, 2.61], "Al": [2.92, 2.94, 2.95, 2.97, 3.01]}, "guest's Bader charge, e": 0.55, "guest's Bader volume, Å³": 15.4, "guest's moment, μB": 0.0, "relaxation volume, Å³": -3.7, "atoms around the guest (x y z from it, Å)": "Pt -1.47 -1.31 1.61; Pt 1.50 -1.45 -1.48; Pt -1.48 1.53 -1.48; Pt 1.50 1.52 1.49; Al -0.01 0.02 -2.92; Al -2.94 0.01 0.01; Al 2.95 0.02 0.03; Al 0.02 2.97 -0.01; Al 0.06 0.09 3.01"}, "path": {"about": "Energies here are r²SCAN's with the quicker settings, over form A, which is the lowest with the final ones. These hops can be repeated without end, and each round advances the guest by 2.09 Å along [1 1 0] on average.", "forms": {"A": {"energy, eV": 0.0, "form": "The guest is on a site of Al, 0.02 Å from its centre. Empty site: Al (2.9 Å from the guest)."}, "B": {"energy, eV": 0.07, "form": "The guest is on a site of Al, 0.03 Å from its centre. Empty site: Al (4.1 Å from the guest)."}}, "hops": [{"from": "A", "to": "B", "in which": "an atom of Al moves 2.94 Å", "top, eV": 1.05}, {"from": "B", "to": "A", "in which": "an atom of Al moves 2.94 Å", "top, eV": 1.05}, {"from": "A", "to": "A", "in which": "the guest moves 2.92 Å", "top, eV": 0.9}]}, "run_times": ["r²SCAN relaxation of the perfect supercell, in our DFT code (96 atoms): 54 s on 16 vCPUs (Intel Xeon).", "r²SCAN single points at the full cutoff, on the fine mesh with a search for lower electronic states, and on the coarse mesh, in our DFT code, 8 runs (95 to 96 atoms): 27 to 35 s each on one H100.", "single points in PBEsol, RPBE, optB86b-vdW, in our DFT code, 4 runs (95 to 96 atoms): 11 to 30 s each on one H100.", "relaxations of a reference crystal or molecule in each functional, in our DFT code, 8 runs (1 to 8 atoms): 6 to 117 s each on 8 vCPUs (AMD EPYC, AMD EPYC 9755).", "a search for forms and paths with the learned potential PET-OMat-S 1.0, which only proposes structures (95 atoms): 293 s on 8 vCPUs (AMD EPYC).", "a stretch of the search for the lowest path, which is many r²SCAN relaxations and elastic bands, in our DFT code (95 atoms): 35 s on one H100.", "a search for single sites' forms with the learned potential PET-OMat-S 1.0, which only proposes structures, 2 runs (95 to 96 atoms): 50 to 190 s each on 4 vCPUs (AMD EPYC, Intel Xeon).", "r²SCAN relaxations of one site, in our DFT code, 2 runs (95 to 96 atoms): 23 to 31 s each on 8 vCPUs (AMD EPYC, AMD EPYC 9755)."]}